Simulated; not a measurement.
{"formula": "Sc2RuRh", "space_group": "P4/mmm", "property": "relaxed structure and formation energy", "method": {"name": "r²SCAN", "program": "dft", "known_error": "On alloys and other crystals with few anions or none in our tests, it missed measured formation enthalpies by 0.05 eV per atom and volumes by 1.5% on average. Its competing phases and elements may have used any of our builds. Put on one zero, their energies agreed within 0.13 meV per atom in nine of ten, but about one magnetic run in fifty ended in another state."}, "notes": ["A learned potential took the relaxation's first steps, and DFT finished it. No distortion of lower symmetry was looked for, except any that an order of spins or orbitals brings, so the crystal may be unstable against one.", "The hull is built from a list of measured and predicted phases of these elements, in the same method. Most of those were relaxed by a learned potential and then loosely by DFT, which in a few left the potential's cell as it was.", "In our tests the cohesive energies of 22 transition metals missed by 0.4 eV per atom on average, and a compound carries its elements' errors in proportion.", "The states at the Fermi level are averaged over about 0.1 eV.", "The formation energy is relative to hcp Sc (ferromagnetic in r²SCAN, unlike the real metal; the moments lower that metal by about 40 meV per Sc atom), hcp Ru and fcc Rh."], "caution": "Some of these results are doubtful; see the notes after them.", "structure": {"cell": {"a": 3.201, "c": 6.391}, "sites": [["Sc", "2g", 0, 0, 0.245], ["Ru", "1c", 0.5, 0.5, 0], ["Rh", "1d", 0.5, 0.5, 0.5]], "relaxed_in": "r²SCAN", "before_relaxation": {"source": "a calculated one from the Alexandria database", "space_group": "P4/mmm", "cell": {"a": 3.221, "c": 6.427}, "sites": [["Sc", "2g", 0, 0, 0.2435], ["Ru", "1c", 0.5, 0.5, 0], ["Rh", "1d", 0.5, 0.5, 0.5]]}}, "values": {"formation_energy_eV_per_atom": -0.853, "energy_above_hull_meV_per_atom": 0, "cohesive_energy_eV_per_atom": 5.8, "band_gap_eV": 0.0, "states_at_fermi_level_per_eV_per_atom": 0.49, "unenhanced_sommerfeld_coefficient_mJ_per_K2_per_mol_of_atoms": 1.15, "density_g_per_cm3": 7.45, "volume_Å3_per_atom": 16.38, "magnetic_order": "none", "dimensions_of_bonding": 3, "is_polar": false, "nearest_neighbours_Å": {"Sc–Ru": 2.75, "Sc–Rh": 2.79}, "neighbours": {"Sc": "4 Ru at 2.75 Å, 4 Rh at 2.79 Å and 6 Sc (1 at 3.13, 4 at 3.20 and 1 at 3.26 Å)", "Ru": "8 Sc at 2.75 Å, 2 Rh at 3.20 Å and 4 Ru at 3.20 Å", "Rh": "8 Sc at 2.79 Å, 2 Ru at 3.20 Å and 4 Rh at 3.20 Å"}, "lowest_mixture_of_other_formulas": [{"formula": "Sc3Ru2Rh", "space_group": "P-3m1", "share_of_atoms": 0.5, "formation_energy_eV_per_atom": -0.759, "structure_is_by_analogy": true}, {"formula": "Sc3RuRh2", "space_group": "P-3m1", "share_of_atoms": 0.5, "formation_energy_eV_per_atom": -0.939, "structure_is_by_analogy": true}], "energy_above_that_mixture_meV_per_atom": -4}, "notes_on_the_results": {"notes": ["Another structure of this formula, one from the Materials Project in space group Fm-3m, is level with the crystal, and has nearly the same volume.", "No lower state came from starting with parallel or opposed spins."]}, "run_times": {"relaxation_and_ground_state": ["The learned potential PET-MAD, first guess at the structure, which DFT may not use (4 atoms): 11 s on 4 vCPUs (Intel Xeon).", "r²SCAN single point, 10 runs: from 6 s (4 atoms, 128 k-points, spin-polarised) to 16 s (8 atoms, 256 k-points, spin-polarised, light settings) on 4 vCPUs (AMD EPYC), summing to 97 s.", "r²SCAN relaxation (4 atoms, 512 k-points, 4 steps): 7 s on 4 vCPUs (AMD EPYC).", "r²SCAN relaxation (4 atoms, 3,150 k-points, 6 steps): 15 s on 16 vCPUs (AMD EPYC).", "r²SCAN single point with band energies (4 atoms, 648 k-points, bands at 306 k-points): 9 s on 4 vCPUs (AMD EPYC).", "Together these used 12 vCPU-minutes."]}}